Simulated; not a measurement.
{"formula": "FeAl", "space_group": "P4/mmm", "property": "core-level shift in X-ray photoemission", "of": {"line": "Al 2p", "reference": "aluminium, in space group 225"}, "method": {"name": "r²SCAN without spin–orbit coupling, with a core electron lifted to the Fermi level on one atom in a supercell of 32 atoms, and the valence electrons relaxed (ΔSCF). Our own script subtracts the reference crystal's result", "program": "VASP 6.6.1", "known_error": "Our only tests on magnets were ten lines of Fe, Co, Ni, NiO, Co₃Sn₂S₂, CuBi₂O₄ and VN (to which r²SCAN gives moments), of which divalent Cu's lay 1.5 eV below the measured one, and the others from 0.7 below to 0.4 above, while in ionic oxides without moments most lines were about 1 eV too high."}, "notes": ["The spins were started in the crystal's antiferromagnetic order. The reference, aluminium, is calculated with no moments allowed, so any shift includes what the moments themselves do.", "A positive shift is a higher binding energy than the reference's. The initial-state part is from the level's depth in the ground state, and the screening part is positive where the hole is screened less well than in the reference. Satellites, vibrations and surfaces are left out.", "The level's depth is from the crystal's own cell, and the screening part from two runs of the supercell with the same settings, with the hole and without. There the hole's atom is a species of its own, and the others may have softer PAW files.", "The reference was calculated at its measured structure.", "The remaining notes are on the crystal's structure and ground state.", "A real form can lie above another if it is made at high pressure or temperature. DFT can also misrank two forms, as r²SCAN puts rutile above anatase, and hcp Co above bcc.", "r²SCAN puts the magnetic metals Cr, Fe and Co too low in energy beside many of their compounds, so one that has been made can seem unstable, most of all where that element is among its competing phases.", "r²SCAN can give a metal moments that are too large, or that the real one lacks, and can choose the wrong order."], "structure": {"cell": {"a": 3.052, "c": 2.711}, "sites": [["Fe", "1a", 0, 0, 0], ["Al", "1d", 0.5, 0.5, 0.5]], "relaxed_in": "r²SCAN", "starting_structure": "a measured one from the Crystallography Open Database"}, "values": {"binding_energy_from_the_fermi_level_eV": 72.05, "binding_energy_shift_eV": -0.65, "initial_state_part_eV": -1.04, "screening_part_eV": 0.39, "counted_from": "the Fermi level", "reference_counted_from": "the Fermi level"}, "ground_state": {"method": "r²SCAN", "program": "our DFT code", "energy_above_hull_meV_per_atom": 45, "magnetic_order": "antiferromagnetic"}, "notes_on_the_results": {"notes": ["The remaining notes are on the crystal's structure and ground state.", "The crystal's relaxation began in space group Pm-3m with 2 atoms in the primitive cell, and didn't keep that symmetry.", "Another structure of this formula, one built by analogy with a form of FeGa, in space group R-3m, lies 34 meV per atom below the crystal."]}, "run_times": {"this_property": ["VASP, r²SCAN ground state with its core levels, 2 runs: 12 s (1 atom, 23×23×23 k-mesh) and 2.4 min (4 atoms, 4,056 k-points, spin-polarised) on 16 vCPUs (AMD EPYC).", "VASP, r²SCAN ΔSCF core-level binding energy from a ground state and a core-hole run, 2 runs: 77 s (27 atoms, 4×4×4 k-mesh) and 8.5 min (32 atoms, 75 k-points, spin-polarised) on 16 vCPUs.", "Together these used 3.3 vCPU-hours.", "Its runs, timed or not, include those on its reference."]}}